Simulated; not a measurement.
{"material": "amorphous SiO₂/largely crystalline HfO₂ with an oxide layer of 75% Ba and 25% Rb", "family": "dipole layers between amorphous silica and largely crystalline hafnia", "design": {"dopant": "Ba", "codopant": "Rb", "share": 25}, "added_cations_1e14_per_cm2": {"Ba": 5.44, "Rb": 1.81}, "method": "Learned potentials made this structure. NEP89 quenched the two films, and PET-MAD relaxed them, and then, with every mass set to 25 u, melted the middle of the stack at 5000 K, held it at 3200 K for 4.5 ps, cooled it to 1400 K in 9 ps and then to 100 K, and relaxed it. r²SCAN at 500 eV (PAW, Γ point, dipole correction) then relaxed it for up to 12 steps, towards 0.12 eV/Å. Atoms tagged 0 stayed where the potentials put them, and those tagged 2 moved as one body. The undoped stacks' and crystalline oxides' values were calculated beforehand in the DFT code, with the same PAW files. A threshold shift is the vacuum step of a blank, which is the same stack with a layer of HfO₂, less this stack's.", "check_against_measurements": "This method missed its check: for six elements, differences between mean shifts were 0.32 V off, where 0.25 was allowed and predicting no change gives 0.44. That supports a large change's direction, and not its size. The other quantities are unchecked. No measured shift was compared for Ba. No measured shift was compared for Rb.", "limits": "There is no silicon channel, gate metal or fixed charge, and the layer was put at the interface by hand. The potentials have no explicit long-range electrostatics. PET-MAD's energies favour large dipoles more than r²SCAN's do, so it probably exaggerates differences between layers. The slab's free faces can set its gap. The melt's height is fixed by an assumed volume for each oxide, which the added thickness mostly repeats.", "note": "This is one small glass. Its step scatters from glass to glass by 0.6 to 1.2 V, depending on the layer, so only the mean of many is a prediction. A state's shares are as the DFT code divides it among the atoms, and another division would give other shares.", "zero_of_the_shifts": "The blank only adds HfO₂ to HfO₂, which should shift nothing, yet its vacuum step lies 0.26 ± 0.05 V from that of the stack with no layer, for an unknown cause. So the zero of these shifts is unsure by about that much, and those from the blank were mostly more negative than the measured ones.", "threshold_shift_of_all_cells_V": {"mean": -1.419, "standard_error": 0.091, "cells": 123, "mean_from_the_stack_with_no_layer": -1.155}, "r2SCAN": {"vacuum_step_hafnia_less_silica_eV": -0.229, "slab_gap_eV": 3.952, "highest_filled_state_shares": {"O": 0.9, "Si": 0.0, "Hf": 0.04, "Ba": 0.06, "Rb": 0.0}, "lowest_empty_state_shares": {"O": 0.6, "Si": 0.1, "Hf": 0.1, "Ba": 0.11, "Rb": 0.09}, "threshold_shift_V": -0.519, "largest_force_left_eV_per_angstrom": 0.852, "dopants": {"Ba": {"effective_coordination_number": 5.14, "oxygen_bond_angstrom": 2.675, "share_of_its_oxygens_on_Si": 0.75, "share_of_its_oxygens_on_Hf": 0.29}, "Rb": {"effective_coordination_number": 4.93, "oxygen_bond_angstrom": 2.861, "share_of_its_oxygens_on_Si": 0.64, "share_of_its_oxygens_on_Hf": 0.45}}, "Si_O_Si_bridges": 43, "oxygens_on_one_Si": 11, "O_O_bonds": 0}, "structure_from_the_learned_potentials": {"cell_angstrom": [10.5, 10.5, 30.0], "elements": "O Si Si O Si Si O O O O O O O O Si Si O Si O O Si O Si O O O O O O O O O Si Si Si Si O Si O O O O O O O O O Si Si Si O O Si O Si Si Si O O Si O Si O O O O O O O O Si O O O O Hf O Hf Hf O O Hf O O Hf O O O O O O O O O Hf O O O O Hf Hf O Hf Hf Hf O O Hf O Hf O O Hf Hf Hf O Hf O Hf Hf O Hf O O O O O O O O O O O O Hf O O Hf O O Hf Hf O O Ba O O Ba O O Ba Rb O Ba Ba Rb Ba O O", "tags": "001111010100100111101010100001111000001110011111100001000101111000001001212112212111211222221112121212211222212222211212111111122121111222211212111111111111111", "positions_angstrom": [[3.792, 8.636, 7.861], [7.759, 6.128, 6.128], [9.38, 1.182, 9.596], [3.285, 10.228, 10.145], [10.486, 8.802, 9.12], [0.791, 9.354, 12.073], [2.529, 9.743, 5.932], [3.997, 5.268, 10.05], [0.84, 8.974, 7.735], [9.604, 7.438, 9.08], [9.82, 1.981, 8.264], [0.315, 0.647, 6.244], [0.797, 8.737, 10.523], [5.934, 2.507, 5.838], [5.158, 8.145, 8.602], [4.608, 9.734, 10.878], [4.83, 2.324, 17.016], [3.21, 1.082, 9.234], [6.089, 1.992, 12.832], [5.305, 6.587, 8.22], [1.467, 1.702, 11.488], [7.894, 6.068, 7.739], [4.789, 5.72, 11.466], [7.062, 10.428, 5.792], [5.813, 2.836, 10.255], [6.581, 5.103, 5.68], [7.075, 1.338, 7.99], [5.059, 8.904, 5.555], [7.426, 7.683, 5.719], [5.07, 8.348, 10.164], [1.761, 8.289, 12.874], [5.871, 0.178, 10.541], [8.664, 5.028, 11.835], [0.003, 4.905, 6.267], [1.467, 10.311, 7.017], [2.9, 5.617, 6.061], [6.392, 8.9, 7.86], [5.436, 4.038, 6.145], [7.382, 4.043, 12.008], [6.179, 6.397, 11.354], [7.936, 1.456, 10.243], [0.161, 3.307, 6.114], [8.515, 2.015, 5.941], [8.731, 6.469, 12.501], [1.68, 0.229, 12.14], [10.467, 1.589, 10.764], [2.52, 2.133, 10.282], [6.383, 1.734, 16.905], [6.217, 1.461, 9.445], [7.073, 1.446, 6.371], [10.377, 5.223, 7.866], [4.625, 1.343, 8.569], [3.629, 8.592, 6.225], [8.959, 5.159, 10.138], [6.535, 8.962, 6.221], [9.963, 1.967, 6.644], [4.356, 5.309, 8.485], [1.648, 2.785, 12.61], [9.2, 5.596, 5.546], [5.987, 3.216, 11.839], [4.776, 4.274, 12.254], [3.37, 8.011, 13.032], [9.466, 10.062, 9.272], [1.372, 5.433, 5.593], [4.016, 4.548, 5.474], [2.956, 5.472, 7.686], [5.168, 4.098, 7.76], [2.117, 0.875, 8.09], [6.574, 0.69, 15.729], [3.246, 7.139, 5.653], [9.157, 5.873, 8.719], [4.322, 9.25, 12.407], [4.314, 7.432, 24.526], [9.68, 1.429, 18.802], [0.816, 10.247, 24.481], [6.138, 10.494, 20.333], [4.309, 9.192, 20.878], [0.816, 3.627, 22.991], [4.316, 8.878, 23.004], [7.598, 2.858, 17.015], [6.068, 5.042, 22.51], [2.59, 5.257, 20.359], [9.708, 3.954, 18.789], [4.35, 6.349, 20.511], [4.315, 3.626, 22.993], [2.51, 3.899, 18.762], [2.538, 6.593, 18.827], [6.068, 10.292, 22.52], [0.815, 4.992, 24.466], [7.813, 10.246, 24.481], [7.818, 4.993, 24.466], [2.566, 5.04, 22.51], [7.836, 1.226, 20.609], [0.575, 7.249, 17.102], [2.573, 10.464, 20.362], [7.813, 2.188, 24.522], [9.371, 6.676, 19.164], [7.813, 7.433, 24.525], [9.649, 9.217, 18.825], [6.065, 6.288, 24.096], [7.838, 8.071, 18.868], [4.314, 2.186, 24.524], [0.816, 8.88, 23.006], [0.839, 2.522, 19.271], [7.944, 2.636, 19.079], [2.566, 2.512, 22.709], [9.566, 7.766, 22.715], [7.816, 8.879, 23.005], [9.564, 10.292, 22.524], [5.955, 5.046, 20.439], [6.065, 7.765, 22.713], [2.565, 10.293, 22.522], [9.565, 6.287, 24.096], [9.564, 1.045, 24.105], [2.565, 6.288, 24.096], [6.807, 6.472, 19.461], [9.71, 5.184, 20.42], [0.816, 2.188, 24.521], [9.6, 0.003, 20.394], [6.065, 1.041, 24.103], [0.812, 9.152, 20.839], [0.78, 7.77, 19.034], [3.76, 7.817, 14.546], [4.425, 1.134, 20.262], [7.901, 4.074, 20.792], [6.012, 3.616, 19.066], [7.851, 9.15, 20.807], [9.564, 2.513, 22.711], [4.32, 10.244, 24.478], [7.902, 7.805, 16.923], [4.316, 4.992, 24.466], [0.862, 6.374, 20.628], [0.838, 3.854, 20.843], [0.843, 1.17, 20.737], [4.227, 7.866, 19.127], [9.566, 5.04, 22.509], [6.064, 2.513, 22.71], [7.814, 3.628, 22.992], [2.566, 7.766, 22.714], [4.17, 3.825, 20.821], [4.152, 2.621, 18.92], [2.565, 1.043, 24.104], [4.634, 7.343, 17.307], [0.816, 7.433, 24.525], [1.423, 4.96, 11.384], [3.582, 6.609, 12.184], [9.836, 9.608, 12.669], [9.046, 5.631, 16.672], [9.837, 4.113, 12.432], [2.419, 1.367, 18.744], [5.889, 8.763, 15.697], [9.973, 9.67, 16.087], [6.584, 1.1, 18.462], [2.77, 6.201, 16.302], [8.65, 1.817, 12.962], [3.839, 1.842, 14.243], [7.795, 8.343, 11.325], [2.545, 9.092, 18.888], [5.995, 9.082, 18.88]]}, "structure_after_r2SCAN": {"cell_angstrom": [10.5, 10.5, 30.0], "elements": "O Si Si O Si Si O O O O O O O O Si Si O Si O O Si O Si O O O O O O O O O Si Si Si Si O Si O O O O O O O O O Si Si Si O O Si O Si Si Si O O Si O Si O O O O O O O O Si O O O O Hf O Hf Hf O O Hf O O Hf O O O O O O O O O Hf O O O O Hf Hf O Hf Hf Hf O O Hf O Hf O O Hf Hf Hf O Hf O Hf Hf O Hf O O O O O O O O O O O O Hf O O Hf O O Hf Hf O O Ba O O Ba O O Ba Rb O Ba Ba Rb Ba O O", "tags": "001111010100100111101010100001111000001110011111100001000101111000001001212112212111211222221112121212211222212222211212111111122121111222211212111111111111111", "positions_angstrom": [[3.792, 8.636, 7.861], [7.759, 6.128, 6.128], [9.402, 1.186, 9.614], [3.28, 10.22, 10.127], [10.547, 8.778, 9.14], [0.87, 9.334, 11.984], [2.529, 9.743, 5.932], [4.054, 5.228, 10.044], [0.84, 8.974, 7.735], [9.628, 7.434, 9.089], [9.82, 1.981, 8.264], [0.315, 0.647, 6.244], [0.973, 8.655, 10.464], [5.934, 2.507, 5.838], [5.158, 8.145, 8.602], [4.578, 9.699, 10.88], [5.807, 0.814, 16.019], [3.21, 1.083, 9.237], [5.997, 1.996, 12.892], [5.305, 6.587, 8.22], [1.458, 1.74, 11.507], [7.894, 6.068, 7.739], [4.674, 5.728, 11.516], [7.062, 10.428, 5.792], [5.816, 2.814, 10.294], [6.581, 5.103, 5.68], [7.075, 1.338, 7.99], [5.059, 8.904, 5.555], [7.426, 7.683, 5.719], [5.082, 8.337, 10.153], [1.766, 8.357, 12.967], [5.834, 0.167, 10.56], [8.641, 5.033, 11.857], [0.003, 4.905, 6.267], [1.467, 10.311, 7.017], [2.9, 5.617, 6.061], [6.392, 8.9, 7.86], [5.436, 4.038, 6.145], [7.357, 4.05, 12.017], [5.974, 6.593, 11.724], [7.93, 1.389, 10.227], [0.161, 3.307, 6.114], [8.515, 2.015, 5.941], [8.607, 6.51, 12.434], [1.687, 0.252, 12.103], [10.455, 1.679, 10.777], [2.515, 2.138, 10.279], [7.32, 0.237, 15.809], [6.218, 1.449, 9.461], [7.073, 1.446, 6.371], [10.377, 5.223, 7.866], [4.625, 1.343, 8.569], [3.629, 8.592, 6.225], [8.95, 5.142, 10.135], [6.535, 8.962, 6.221], [9.963, 1.967, 6.644], [4.356, 5.309, 8.485], [1.639, 2.85, 12.603], [9.2, 5.596, 5.546], [5.961, 3.206, 11.885], [4.736, 4.273, 12.283], [3.346, 7.88, 13.027], [9.565, 10.062, 9.339], [1.372, 5.433, 5.593], [4.016, 4.548, 5.474], [2.956, 5.472, 7.686], [5.168, 4.098, 7.76], [2.117, 0.875, 8.09], [7.443, -0.656, 14.485], [3.246, 7.139, 5.653], [9.157, 5.873, 8.719], [4.247, 9.15, 12.365], [5.323, 5.939, 23.413], [10.684, -0.088, 17.659], [1.825, 8.753, 23.368], [7.141, 8.984, 19.222], [5.346, 7.682, 19.766], [1.825, 2.133, 21.878], [5.325, 7.385, 21.891], [8.548, 1.364, 15.83], [7.077, 3.548, 21.396], [3.559, 3.764, 19.235], [10.706, 2.429, 17.673], [5.295, 4.825, 19.484], [5.324, 2.132, 21.88], [3.484, 2.37, 17.66], [3.56, 5.069, 17.701], [7.077, 8.798, 21.406], [1.824, 3.499, 23.353], [8.822, 8.752, 23.367], [8.827, 3.5, 23.353], [3.575, 3.547, 21.397], [8.842, -0.231, 19.482], [1.533, 5.725, 16.048], [3.592, 8.927, 19.244], [8.822, 0.695, 23.409], [10.242, 5.148, 18.12], [8.822, 5.94, 23.412], [10.644, 7.702, 17.753], [7.074, 4.795, 22.983], [8.808, 6.567, 17.782], [5.322, 0.693, 23.411], [1.825, 7.387, 21.893], [1.839, 1.009, 18.167], [8.955, 1.159, 17.957], [3.575, 1.018, 21.596], [10.575, 6.272, 21.601], [8.824, 7.386, 21.892], [10.573, 8.799, 21.411], [6.935, 3.556, 19.33], [7.074, 6.272, 21.6], [3.574, 8.799, 21.409], [10.574, 4.794, 22.983], [10.573, -0.449, 22.992], [3.574, 4.794, 22.983], [7.536, 5.099, 18.33], [10.712, 3.669, 19.298], [1.824, 0.695, 23.408], [10.602, -1.49, 19.284], [7.074, -0.452, 22.99], [1.822, 7.66, 19.734], [1.817, 6.294, 17.932], [3.96, 7.451, 14.396], [5.439, -0.374, 19.168], [8.89, 2.615, 19.662], [7.03, 2.099, 17.976], [8.834, 7.67, 19.701], [10.573, 1.02, 21.598], [5.328, 8.751, 23.365], [8.848, 6.401, 15.854], [5.325, 3.498, 23.353], [1.842, 4.881, 19.484], [1.847, 2.348, 19.735], [1.84, -0.334, 19.625], [5.322, 6.273, 18.021], [10.575, 3.547, 21.396], [7.072, 1.019, 21.597], [8.823, 2.134, 21.879], [3.575, 6.273, 21.601], [5.183, 2.324, 19.709], [5.131, 1.136, 17.897], [3.574, -0.45, 22.991], [5.669, 5.731, 16.19], [1.824, 5.939, 23.412], [1.318, 4.878, 11.083], [3.306, 6.521, 12.05], [9.87, 9.549, 12.419], [10.101, 4.323, 15.389], [9.849, 4.215, 12.507], [3.426, -0.154, 17.639], [6.778, 7.292, 14.635], [10.465, 8.662, 15.194], [7.67, -0.442, 17.295], [3.716, 4.86, 15.104], [8.563, 1.515, 13.02], [3.9, 0.753, 14.185], [7.805, 8.482, 11.243], [3.573, 7.539, 17.813], [6.973, 7.634, 17.734]]}, "run_times": ["melt and quench of 2 cells with the learned potential PET-MAD, 64 runs (159 atoms): 1,761 to 6,635 s each on 4 vCPUs (AMD EPYC, Intel Xeon).", "r²SCAN relaxation, 123 runs (159 atoms): 126 to 4,817 s each on 16 vCPUs (AMD EPYC, Intel Xeon).", "HSE06 single point, 4 runs (159 atoms): 655 to 1,001 s each on 16 vCPUs (Intel Xeon)."]}